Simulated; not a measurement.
{"formula": "Cs3RuCl6", "space_group": "C2/m", "property": "relaxed structure and formation energy", "method": {"name": "r²SCAN+rVV10", "program": "dft"}, "notes": ["A learned potential took the relaxation's first steps, and DFT finished it. No distortion of lower symmetry was looked for, except any that an order of spins or orbitals brings, so the crystal may be unstable against one.", "The hull is built from a list of measured and predicted phases of these elements, in the same method. Most of those were relaxed by a learned potential and then loosely by DFT, which in a few left the potential's cell as it was.", "In our tests the cohesive energies of 22 transition metals missed by 0.4 eV per atom on average, and a compound carries its elements' errors in proportion.", "A label such as Cs1 counts that element's sites, in the structure's order.", "The formation energy is relative to bcc Cs, hcp Ru and Cl₂ molecules.", "Our list of phases has no other structure of this formula, so none was compared.", "Without a U, the gap in r²SCAN+rVV10 of a compound with moments on an open d shell can be several times too narrow.", "The calculation leaves out spin–orbit coupling, which is strong on Ru, and can change or remove the moments, and with them the order and any gap.", "r²SCAN+rVV10 can choose the wrong magnetic order, or give one to a crystal that really has none."], "caution": "Some of these results are doubtful; see the notes after them.", "structure": {"cell": {"a": 12.928, "b": 7.441, "c": 8.098, "beta": 121.69}, "sites": [["Cs", "2a", 0, 0, 0], ["Cs", "4i", 0.2332, 0, 0.7361], ["Ru", "2d", 0, 0.5, 0.5], ["Cl", "4i", 0.2964, 0, 0.2308], ["Cl", "8j", 0.0496, 0.2746, 0.346]], "relaxed_in": "r²SCAN+rVV10", "before_relaxation": {"source": "a calculated one from the Alexandria database", "space_group": "C2/m", "cell": {"a": 13.438, "b": 7.704, "c": 8.202, "beta": 123.26}, "sites": [["Cs", "2a", 0, 0, 0], ["Cs", "4i", 0.237, 0, 0.7312], ["Ru", "2d", 0, 0.5, 0.5], ["Cl", "4i", 0.298, 0, 0.2244], ["Cl", "8j", 0.0463, 0.2815, 0.3446]]}}, "values": {"formation_energy_eV_per_atom": -1.749, "energy_above_hull_meV_per_atom": 52, "cohesive_energy_eV_per_atom": 3.44, "band_gap_eV": 0.62, "gap_is_direct": false, "least_direct_gap_eV": 0.64, "density_g_per_cm3": 3.57, "volume_Å3_per_atom": 33.14, "magnetic_order": "ferromagnetic", "kind_of_order_is_decided_in_this_method": false, "net_moment_μB_per_formula_unit": 1.0, "dimensions_of_bonding": 3, "is_polar": false, "nearest_neighbours_Å": {"Ru–Cl": 2.37, "Cs–Cl": 3.25}, "neighbours": {"Cs1": "6 Cl (4 at 3.25 and 2 at 3.26 Å) [CsCl₆ octahedron, angles 78 to 102°]", "Cs2": "9 Cl at 3.45 to 3.93 Å [1 more Cl at 4.57 Å]", "Ru": "6 Cl (4 at 2.37 and 2 at 2.38 Å) [RuCl₆ octahedron]", "Cl1": "1 Ru at 2.38 Å and 4 Cs (1 at 3.26, 1 at 3.64 and 2 at 3.76 Å)", "Cl2": "1 Ru at 2.37 Å and 4 Cs at 3.25 to 3.93 Å"}, "lowest_mixture_of_other_formulas": [{"formula": "Cs3Ru2Cl9", "space_group": "P6_3/mmc", "share_of_atoms": 0.7, "formation_energy_eV_per_atom": -1.57, "structure_is_from": "the Materials Project"}, {"formula": "CsCl", "space_group": "Pm-3m", "share_of_atoms": 0.3, "formation_energy_eV_per_atom": -2.341, "structure_is_from": "the Materials Project"}], "energy_above_that_mixture_meV_per_atom": 52}, "notes_on_the_results": {"notes": ["The magnetic order is undecided, since the lowest states are too close to rank with confidence. The spins lie 7.4 Å or more apart and hardly couple, so they would be paramagnetic at all but the lowest temperatures.", "The band gap is indirect, from the zone-boundary point k = (1, 0, 0) to Γ. Both edges of the gap belong to the minority spin. The least direct gap within one spin lies at the zone-boundary point k = (1, 0, 0). Here k is in the reciprocal axes of the conventional cell."], "on_the_method": {"known_error": "On compounds with a large volume per atom in our tests, it missed measured formation enthalpies by 0.06 eV per atom and volumes by 1.7% on average. Its competing phases and elements may have used any of our builds. Put on one zero, their energies agreed within 0.13 meV per atom in nine of ten, but about one magnetic run in fifty ended in another state."}}, "run_times": {"relaxation_and_ground_state": ["The learned potential PET-MAD, first guess at the structure, which DFT may not use (10 atoms): 8 s on 4 vCPUs (Intel Xeon).", "r²SCAN+rVV10 single point, 2 runs (10 atoms): 25 s (60 k-points, light settings) and 40 s (3×3×3 k-mesh, spin-polarised) on 4 vCPUs (Intel Xeon).", "r²SCAN+rVV10 single point, 12 runs (spin-polarised): from 6 s (10 atoms, 72 k-points, light settings) to 36 s (20 atoms, 60 k-points) on 16 vCPUs, summing to 3.4 min.", "r²SCAN+rVV10 relaxation (10 atoms, 60 k-points, spin-polarised, 5 steps): 14 s on 16 vCPUs (AMD EPYC).", "r²SCAN+rVV10 single point with band energies, 3 runs (10 atoms, 120 k-points, spin-polarised): from 26 s (bands at 11 k-points) to 40 s (bands at 136 k-points) on 16 vCPUs (Intel Xeon), summing to 98 s.", "Together these used 89 vCPU-minutes."]}}